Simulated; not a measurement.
{"formula": "Sr5Ca5Mg2", "space_group": "C2/m", "property": "plasma frequency and Fermi velocity", "method": {"name": "r²SCAN", "program": "The DFT code and BoltzTraP2 26.3.1", "known_error": "In our tests on 28 metals, its plasma frequencies missed the measured ones by 13% in the median and were mostly too high, most of all in the magnets Fe and FeSn, at 1.7 and 2.6 times the measured."}, "notes": ["BoltzTraP2 interpolated the bands from 6351 irreducible k-points. The sums over the Fermi surface are at 300 K, without spin–orbit coupling. The plasma frequency is Drude's, unscreened. All electrons are taken to have one mean free path λ, which isn't calculated. Correlations that make electrons heavier are left out."], "structure": {"cell": {"a": 17.733, "b": 5.952, "c": 11.7, "beta": 120.5}, "sites": [["Sr", "2a", 0, 0, 0], ["Sr", "4i", 0.1074, 0, 0.7901], ["Sr", "4i", 0.1647, 0, 0.4935], ["Ca", "2d", 0, 0.5, 0.5], ["Ca", "4i", 0.2457, 0, 0.21], ["Ca", "4i", 0.424, 0, 0.7725], ["Mg", "4i", 0.3478, 0, 0.9958]], "relaxed_in": "r²SCAN", "starting_structure": "a calculated one from the Alexandria database"}, "values": {"plasma_frequency_eV": 2.63, "rms_fermi_velocity_1e5_m_per_s": 3.22, "resistivity_times_mean_free_path_1e-16_ohm_m2": 24.8, "lowest_plasma_frequency_eV": 2.43, "highest_plasma_frequency_eV": 2.85, "resistivity_times_mean_free_path_along_best_axis_1e-16_ohm_m2": 21.4, "resistivity_times_mean_free_path_along_worst_axis_1e-16_ohm_m2": 28.5}, "ground_state": {"method": "r²SCAN", "program": "dft", "energy_above_hull_meV_per_atom": 65, "magnetic_order": "none"}, "notes_on_the_results": {"notes": ["The plasma frequency is 2.85 eV at 6° from the normal to the ab plane, 2.60 along b and 2.43 at 6° from a, with a root mean square of 2.63. On their own k-mesh, these sums have 1.13 states per eV and atom at the Fermi level.", "The resistivity times λ is 21.4 × 10⁻¹⁶ Ω m² at 6° from the normal to the ab plane, 25.4 along b and 28.5 at 6° from a, with a harmonic mean of 24.8."]}, "run_times": {"this_property": ["r²SCAN single point with band energies, 14 runs (12 atoms, 108 k-points): from 13 s (bands at 43 k-points) to 2.6 min (bands at 2,117 k-points) on 16 vCPUs, summing to 16 min.", "BoltzTraP2, band interpolation and Boltzmann transport, 5 runs (12 atoms, 10 bands): from 3 s (43 irreducible k-points) to 24 s (2,235 irreducible k-points) on 4 vCPUs (Intel Xeon), summing to 38 s.", "BoltzTraP2, band interpolation and Boltzmann transport (12 atoms, 10 bands, 6,351 irreducible k-points): 1.9 min on 32 vCPUs (AMD EPYC).", "Together these used 5.3 vCPU-hours."]}}